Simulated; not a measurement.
{"formula": "EuVO4", "space_group": "I4_1/amd", "property": "magnetic ground state among collinear orders", "method": {"name": "r²SCAN", "program": "dft", "known_error": "On compounds whose moments are Eu's in our tests, it told rightly whether a magnet has a net moment or is an antiferromagnet in 40 of 65, gave a net moment to 25 of the 51 antiferromagnets, and gave moments to all 6 that have no magnetic order. Its competing phases and elements may have used one too. Put on one zero, their energies agreed within 0.13 meV per atom in nine of ten, but about one magnetic run in fifty ended in another state."}, "notes": ["The moments are spins alone, and a site's is that within a sphere whose radius is about 0.4 of its atom's shortest bond.", "r²SCAN puts Eu's filled 4f levels too high, which narrows the gap of a compound of divalent Eu or closes it, and its volume can be 5% too small. It also binds trivalent Eu too weakly, by about 0.6 eV for each Eu atom beyond its usual error, in our test against measurement.", "Beside the open 4f shell of trivalent Ce, Eu or Yb, the gap in r²SCAN usually opens at the 4f levels, and was 4 to 8 times too narrow in our tests on five oxides."], "caution": "Some of these results are doubtful; see the notes after them.", "values": {"magnetic_order": "ferromagnetic", "kind_of_order_is_decided_in_this_method": false, "net_moment_μB_per_formula_unit": 6.0, "magnetisation_T": 0.84, "site_moments_μB": {"Eu": 5.93}, "list_of_orders_from_another_structure_or_filling": [{"order": "parallel spins", "energy_meV_per_magnetic_atom": 0}, {"order": "spins opposed in all of the Eu–Eu pairs at 3.96 Å and none at 6.05 Å", "energy_meV_per_magnetic_atom": 0.1}, {"order": "spins opposed in 3/4 of the Eu–Eu pairs at 3.96 Å and half at 6.05 Å", "energy_meV_per_magnetic_atom": 0.1}, {"order": "spins opposed in half of the Eu–Eu pairs at 3.96 Å and none at 6.05 Å", "energy_meV_per_magnetic_atom": 0.2}]}, "structure": {"origin_choice": 2, "cell": {"a": 7.247, "c": 6.36}, "sites": [["Eu", "4a", 0, 0.75, 0.125], ["V", "4b", 0, 0.25, 0.375], ["O", "16h", 0, 0.0685, 0.2036]], "relaxed_in": "r²SCAN", "starting_structure": "a calculated one from the Materials Project"}, "ground_state": {"method": "r²SCAN", "program": "dft", "energy_above_hull_meV_per_atom": 0}, "notes_on_the_results": {"notes": ["By their coarse meshes of k-points, the list's energies can be several meV off.", "The runs in the list of orders had another structure, spin state or filling of the orbitals than the ground state, so their energies don't measure the coupling of its spins.", "The lowest orders that were compared lie within 1 meV per magnetic atom of each other, so in this method the crystal would order only below about 10 K, if at all, unless other pairs of spins couple more strongly.", "Its Eu has a moment of about 6 μB, which marks it as trivalent, or nearly so. The real trivalent ion has no moment in its ground state, since its orbital moment, which is left out here, cancels its spin. r²SCAN also puts its one empty majority-spin 4f level at or just above the Fermi level, which closes any real gap or makes it far too narrow.", "The magnetic order is undecided, since the lowest states are too close to rank with confidence. One of them has opposed spins and no net moment, and the values are for another.", "This is the lowest state found from 21 collinear starts. The list's distances and energies, per Eu, are from rougher runs with fewer k-points, on one structure close to the final one. With the two compared states relaxed and with the full k-points, the best other state lies 0.1 meV per Eu higher. The gap depends on the order: in r²SCAN and on the same k-points, another state, with opposed spins and no net moment, has a gap that is 0.17 eV wider. The list leaves out further states, from +0.3 up.", "Parallel spins gain 186 meV per Eu on leaving the crystal's symmetry, under which the electrons share a degenerate level's orbitals equally. That comes from filling some of those orbitals rather than others, together with the distortion, and mostly from the filling if the atoms hardly move.", "Spin–orbit coupling, which the search of orders leaves out, splits an f shell's levels by itself, so the real crystal may gain nothing by distorting.", "A distortion to a lower symmetry strains the crystal by up to 0.5% and shifts atoms by up to 0.02 Å, which is averaged out in the structure that is given."]}}